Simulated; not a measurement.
{"formula": "BiSiTe3", "space_group": "P-31m", "property": "relaxed structure and formation energy", "method": {"name": "r²SCAN+rVV10", "program": "dft", "known_error": "On layered crystals in our tests, it missed measured formation enthalpies by 0.08 eV per atom and volumes by 1.9% on average. Its competing phases and elements may have used one too. Put on one zero, their energies agreed within 0.13 meV per atom in nine of ten, but about one magnetic run in fifty ended in another state."}, "notes": ["The values with spin–orbit coupling rest on a further run, with no atom moved. All the others leave it out. In our tests on four compounds of Pb, formation energies lay 0.12 eV per atom below measured enthalpies on average without the coupling, and 0.03 below with it.", "The hull is built from a list of measured and predicted phases of these elements, in the same method. Most of those were relaxed by a learned potential and then loosely by DFT, which in a few left the potential's cell as it was.", "Without spin–orbit coupling, which lowers free atoms of Tl, Pb, Bi and Po, the cohesive energy is too high.", "The formation energy is relative to rhombohedral Bi, diamond Si and trigonal Te.", "Its two gaps alone don't show whether spin–orbit coupling has inverted the bands.", "Without spin–orbit coupling, the gap in r²SCAN+rVV10 of a compound of Pb, Bi or Po can be far wider than the real one, as it is in PbTe and Bi₂Te₃.", "With spin–orbit coupling a gap in r²SCAN+rVV10 is usually too narrow, unless the bands are inverted, so it needn't be nearer the real one than the gap without."], "caution": "Some of these results are doubtful; see the notes after them.", "structure": {"cell": {"a": 7.294, "c": 7.306}, "sites": [["Bi", "2c", "1/3", "2/3", 0], ["Si", "2e", 0, 0, 0.1584], ["Te", "6k", 0.3265, 0, 0.2725]], "relaxed_in": "r²SCAN+rVV10", "before_relaxation": {"source": "a calculated one, made by putting other elements into a structure from the Materials Project or the Crystallography Open Database and relaxing it with the learned potential PET-OMat", "space_group": "P-31m", "cell": {"a": 7.338, "c": 8.169}, "sites": [["Bi", "2c", "1/3", "2/3", 0], ["Si", "2e", 0, 0, 0.1426], ["Te", "6k", 0.327, 0, 0.2449]]}}, "values": {"formation_energy_eV_per_atom": -0.22, "energy_above_hull_meV_per_atom": 0, "cohesive_energy_eV_per_atom": 3.19, "band_gap_eV": 0.95, "gap_is_direct": false, "least_direct_gap_eV": 1.04, "density_g_per_cm3": 6.12, "volume_Å3_per_atom": 33.66, "magnetic_order": "none", "formation_energy_with_spin_orbit_eV_per_atom": -0.174, "band_gap_with_spin_orbit_eV": 0.24, "least_direct_gap_with_spin_orbit_eV": 0.24, "dimensions_of_bonding": 2, "is_polar": false, "nearest_neighbours_Å": {"Si–Si": 2.31, "Si–Te": 2.52, "Bi–Te": 3.16}, "neighbours": {"Bi": "6 Te at 3.16 Å [BiTe₆ octahedron, angles 85 to 96°]", "Si": "1 Si at 2.31 Å and 3 Te at 2.52 Å [SiTe₃, with angles of 110°]", "Te": "1 Si at 2.52 Å and 2 Bi at 3.16 Å"}, "lowest_mixture_of_other_formulas": [{"formula": "Bi2Te3", "space_group": "R-3m", "share_of_atoms": 0.5, "formation_energy_eV_per_atom": -0.268, "structure_is_from": "the Materials Project"}, {"formula": "Si2Te3", "space_group": "P1", "share_of_atoms": 0.5, "formation_energy_eV_per_atom": -0.097, "structure_is_from": "our own calculations"}], "energy_above_that_mixture_meV_per_atom": -38}, "measured": ["Measured on SiBiTe3 (R-3): band gap 0.25 eV (infrared absorption edge)."], "notes_on_the_results": {"notes": ["DFT reaches this structure both by itself and after a learned potential has taken the relaxation's first steps. No distortion of lower symmetry was looked for, except any that an order of spins or orbitals brings, so the crystal may be unstable against one.", "Through its 6 Te, Bi shares edges with 3 Bi, and corners with 6 Si. Through its 3 Te, Si shares corners with 6 Bi.", "The strongest bonds, judged by their lengths, form layers, and the shortest contact between those is Te–Te at 4.09 Å.", "Another structure of this formula, one from OQMD in space group R-3, lies 1 meV per atom below the crystal, which counts as a tie, and has nearly the same volume.", "No moments survive from a start with parallel spins.", "The band gap is indirect, from A to a point near k = (0.33, 0.33, 0.08). The least direct gap lies at A. Here k is in the reciprocal axes of the conventional cell."]}, "run_times": {"relaxation_and_ground_state": ["r²SCAN+rVV10 single point, 3 runs (10 atoms): from 6 s (3×3×3 k-mesh) to 33 s (48 k-points, spin-polarised) on 4 vCPUs, summing to 48 s.", "r²SCAN+rVV10 relaxation, 3 runs (10 atoms): from 5 s (3×3×3 k-mesh, 2 steps) to 16 s (48 k-points, 7 steps) on 4 vCPUs, summing to 35 s.", "r²SCAN+rVV10 relaxation (10 atoms, 5×5×5 k-mesh, 2 steps): 7 s on 16 vCPUs (AMD EPYC).", "r²SCAN+rVV10 single point with band energies, 2 runs (10 atoms, 4×4×4 k-mesh): 7 s (bands at 10 k-points) and 11 s (bands at 34 k-points) on 4 vCPUs (AMD EPYC).", "r²SCAN+rVV10+SOC single point with band energies (10 atoms, 3×3×3 k-mesh, bands at 8 k-points): 16 s on 4 vCPUs (AMD EPYC 9R45).", "r²SCAN+rVV10+SOC single point with band energies (10 atoms, 3×3×3 k-mesh, with a search for the band edges over many further k-points): 10 s on 16 vCPUs (Intel Xeon).", "Together these used 12 vCPU-minutes."]}}